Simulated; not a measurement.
{"formula": "Zr4Al", "space_group": "I4/m", "property": "relaxed structure and formation energy", "method": {"name": "r²SCAN", "program": "dft", "known_error": "On alloys and other crystals with few anions or none in our tests, it missed measured formation enthalpies by 0.05 eV per atom and volumes by 1.5% on average. Its competing phases and elements may have used any of our builds. Put on one zero, their energies agreed within 0.13 meV per atom in nine of ten, but about one magnetic run in fifty ended in another state."}, "notes": ["The hull is built from a list of measured and predicted phases of these elements, in the same method. Most of those were relaxed by a learned potential and then loosely by DFT, which in a few left the potential's cell as it was.", "In our tests the cohesive energies of 22 transition metals missed by 0.4 eV per atom on average, and a compound carries its elements' errors in proportion.", "The states at the Fermi level are averaged over about 0.1 eV.", "The formation energy is relative to ω-Zr (lower in r²SCAN than its usual form) and fcc Al.", "Our list of phases has no other structure of this formula, so none was compared."], "values": {"formation_energy_eV_per_atom": -0.174, "energy_above_hull_meV_per_atom": 73, "cohesive_energy_eV_per_atom": 5.44, "band_gap_eV": 0.0, "states_at_fermi_level_per_eV_per_atom": 1.19, "unenhanced_sommerfeld_coefficient_mJ_per_K2_per_mol_of_atoms": 2.81, "density_g_per_cm3": 6.0, "volume_Å3_per_atom": 21.68, "magnetic_order": "none", "dimensions_of_bonding": 3, "is_polar": false, "nearest_neighbours_Å": {"Zr–Zr": 3.01, "Zr–Al": 3.09}, "neighbours": {"Zr": "9 Zr at 3.01 to 3.23 Å and 3 Al (1 at 3.09 and 2 at 3.14 Å) [cuboctahedron]", "Al": "12 Zr (4 at 3.09 and 8 at 3.14 Å) [cuboctahedron]"}, "lowest_mixture_of_other_formulas": [{"formula": "Zr3Al", "space_group": "Pm-3m", "share_of_atoms": 0.8, "formation_energy_eV_per_atom": -0.309, "structure_is_from": "the Materials Project"}, {"formula": "Zr", "share_of_atoms": 0.2}], "energy_above_that_mixture_meV_per_atom": 73}, "structure": {"cell": {"a": 7.079, "c": 4.327}, "sites": [["Zr", "8h", 0.1992, 0.3887, 0], ["Al", "2a", 0, 0, 0]], "relaxed_in": "r²SCAN", "before_relaxation": {"source": "a calculated one from the Alexandria database", "space_group": "I4/m", "cell": {"a": 7.086, "c": 4.324}, "sites": [["Zr", "8h", 0.2006, 0.39, 0], ["Al", "2a", 0, 0, 0]]}}, "notes_on_the_results": {"notes": ["DFT reaches this structure both by itself and after a learned potential has taken the relaxation's first steps. No distortion of lower symmetry was looked for, except any that an order of spins or orbitals brings, so the crystal may be unstable against one.", "No lower state came from starting with parallel or opposed spins."]}, "run_times": {"relaxation_and_ground_state": ["The learned potential PET-MAD, first guess at the structure, which DFT may not use (5 atoms): 21 s on 4 vCPUs (AMD EPYC).", "r²SCAN single point, 15 runs: from 5 s (5 atoms, 320 k-points, light settings) to 25 s (5 atoms, 320 k-points, spin-polarised, light settings) on 4 vCPUs (AMD EPYC), summing to 3.4 min.", "r²SCAN single point, 2 runs (10 atoms, 160 k-points, spin-polarised, light settings): 6 to 9 s each on 16 vCPUs (AMD EPYC).", "r²SCAN relaxation, 2 runs (5 atoms, 375 k-points, spin-polarised, 9 steps): 16 s each on 16 vCPUs (AMD EPYC).", "r²SCAN relaxation, 2 runs (5 atoms): 9 s (160 k-points, 3 steps) and 15 s (360 k-points, 6 steps) on 4 vCPUs (AMD EPYC).", "r²SCAN single point with band energies (5 atoms, 384 k-points, bands at 282 k-points): 12 s on 4 vCPUs (AMD EPYC).", "Together these used 30 vCPU-minutes."]}}